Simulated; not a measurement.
{"formula": "Mo3Ga", "space_group": "Pm-3n", "property": "pair of antisites", "of": {"defect": "Ga and Mo on each other's sites", "charge": 0}, "method": {"name": "r²SCAN supercell, relaxed in a fixed cell", "program": "dft", "known_error": "It wasn't checked against measurement; in our tests larger cells changed it by up to 0.52 eV, and may change it by more where the two atoms aren't neighbours or leave their sites."}, "notes": ["Two nearby atoms of unlike elements, from among Ga and Mo, were exchanged in a supercell of 64 atoms that repeats every 9.9 Å, and all atoms were relaxed in the fixed cell."], "structure": {"cell": {"a": 4.939}, "sites": [["Mo", "6c", 0.25, 0, 0.5], ["Ga", "2a", 0, 0, 0]], "relaxed_in": "r²SCAN", "starting_structure": "a measured one from the Crystallography Open Database"}, "values": {"energy_to_exchange_two_nearby_atoms_eV": 2.64}, "ground_state": {"method": "r²SCAN", "program": "dft", "energy_above_hull_meV_per_atom": 0, "magnetic_order": "none"}, "notes_on_the_results": {"notes": ["The pair is Ga–Mo (2.76 Å), whose exchange takes 2.64 eV.", "The mean distance to the atoms that were nearest to each site goes from 2.76 to 2.78 Å with Mo on Ga's site (11 Mo and 1 Ga) and from 2.66 to 2.67 Å with Ga on Mo's site (3 Mo and 3 Ga, which end at 2.49 to 2.76 Å).", "A learned potential (PET-OMat) gave DFT its first guess, and found no other low minimum by pushing the atoms around this pair, leaving aside any in which it goes back."]}, "run_times": {"this_property": ["The learned potential PET-OMat, relaxations of a supercell with an antisite pair (64 atoms, 1 defect position): 19 s on 16 vCPUs (Intel Xeon).", "r²SCAN relaxation in a fixed cell, 2 runs (64 atoms, 3×3×3 k-mesh): 52 s (4 steps) and 58 s (6 steps) on 16 vCPUs (AMD EPYC).", "r²SCAN single point, 3 runs (64 atoms): from 1.9 min (3×3×3 k-mesh, spin-polarised) to 4.5 min (256 k-points) on 16 vCPUs (AMD EPYC), summing to 8.3 min.", "r²SCAN single point, 2 runs (8 atoms): 6 s (6×6×6 k-mesh) and 15 s (2,048 k-points) on 4 vCPUs (AMD EPYC).", "Together these used 2.8 vCPU-hours.", "Its runs, timed or not, include those on the perfect crystal."]}}